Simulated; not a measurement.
{"formula": "Nb3Ni2Pt3", "space_group": "Immm", "property": "relaxed structure and formation energy", "method": {"name": "r²SCAN", "program": "dft", "known_error": "On alloys and other crystals with few anions or none in our tests, it missed measured formation enthalpies by 0.05 eV per atom and volumes by 1.5% on average. Its competing phases and elements may have used any of our builds. Put on one zero, their energies agreed within 0.13 meV per atom in nine of ten, but about one magnetic run in fifty ended in another state."}, "notes": ["A learned potential took the relaxation's first steps, and DFT finished it. No distortion of lower symmetry was looked for, except any that an order of spins or orbitals brings, so the crystal may be unstable against one.", "The values with spin–orbit coupling rest on a further run, with no atom moved. All the others leave it out.", "The hull is built from a list of measured and predicted phases of these elements, in the same method. Most of those were relaxed by a learned potential and then loosely by DFT, which in a few left the potential's cell as it was.", "In our tests the cohesive energies of 22 transition metals missed by 0.4 eV per atom on average, and a compound carries its elements' errors in proportion.", "The states at the Fermi level are averaged over about 0.1 eV.", "A label such as Nb1 counts that element's sites, in the structure's order.", "The formation energy is relative to bcc Nb, ferromagnetic fcc Ni and fcc Pt.", "Our list of phases has no other structure of this formula, so none was compared."], "structure": {"cell": {"a": 3.942, "b": 3.999, "c": 15.035}, "sites": [["Nb", "2a", 0, 0, 0], ["Nb", "4j", 0.5, 0, 0.1381], ["Ni", "4i", 0, 0, 0.2502], ["Pt", "2c", 0.5, 0.5, 0], ["Pt", "4j", 0.5, 0, 0.368]], "relaxed_in": "r²SCAN", "before_relaxation": {"source": "a calculated one from the Alexandria database", "space_group": "Immm", "cell": {"a": 3.985, "b": 4.037, "c": 15.135}, "sites": [["Nb", "2a", 0, 0, 0], ["Nb", "4j", 0.5, 0, 0.137], ["Ni", "4i", 0, 0, 0.2502], ["Pt", "2c", 0.5, 0.5, 0], ["Pt", "4j", 0.5, 0, 0.3682]]}}, "values": {"formation_energy_eV_per_atom": -0.511, "energy_above_hull_meV_per_atom": 80, "cohesive_energy_eV_per_atom": 6.22, "band_gap_eV": 0.0, "states_at_fermi_level_per_eV_per_atom": 0.86, "unenhanced_sommerfeld_coefficient_mJ_per_K2_per_mol_of_atoms": 2.03, "density_g_per_cm3": 13.75, "volume_Å3_per_atom": 14.81, "magnetic_order": "none", "formation_energy_with_spin_orbit_eV_per_atom": -0.506, "band_gap_with_spin_orbit_eV": 0.0, "states_at_fermi_level_with_spin_orbit_per_eV_per_atom": 0.86, "dimensions_of_bonding": 3, "is_polar": false, "nearest_neighbours_Å": {"Nb–Ni": 2.59, "Ni–Pt": 2.65, "Pt–Pt": 2.8, "Nb–Pt": 2.81}, "neighbours": {"Nb1": "8 Pt (4 at 2.81 and 4 at 2.82 Å) and 4 Nb at 2.86 Å [cuboctahedron]", "Nb2": "4 Ni (2 at 2.59 and 2 at 2.61 Å), 6 Pt (4 at 2.81 and 2 at 2.88 Å) and 2 Nb at 2.86 Å [cuboctahedron]", "Ni": "4 Nb (2 at 2.59 and 2 at 2.61 Å), 4 Pt (2 at 2.65 and 2 at 2.67 Å) and 4 Ni at 2.81 Å [cuboctahedron]", "Pt1": "4 Pt at 2.80 Å and 8 Nb (4 at 2.81 and 4 at 2.88 Å) [cuboctahedron]", "Pt2": "4 Ni (2 at 2.65 and 2 at 2.67 Å), 2 Pt at 2.80 Å and 6 Nb (4 at 2.81 and 2 at 2.82 Å) [cuboctahedron]"}, "lowest_mixture_of_other_formulas": [{"formula": "NbPt", "space_group": "P4/mmm", "share_of_atoms": 0.5, "formation_energy_eV_per_atom": -0.71, "structure_is_by_analogy": true}, {"formula": "NbNi2Pt", "space_group": "I-4m2", "share_of_atoms": 0.5, "formation_energy_eV_per_atom": -0.471, "structure_is_from": "our own calculations"}], "energy_above_that_mixture_meV_per_atom": 80}, "notes_on_the_results": {"notes": ["No lower state came from starting with parallel or opposed spins."]}, "run_times": {"relaxation_and_ground_state": ["The learned potential PET-OMat, first guess at the structure, which DFT may not use (8 atoms): 7 s on 4 vCPUs (AMD EPYC).", "r²SCAN single point, 19 runs (8 atoms): from 11 s (320 k-points, light settings) to 44 s (320 k-points, spin-polarised, light settings) on 4 vCPUs (Intel Xeon), summing to 8.0 min.", "r²SCAN single point, 4 runs (16 atoms, spin-polarised, light settings): from 14 s to 27 s (both of those: 200 k-points) on 16 vCPUs, summing to 88 s.", "r²SCAN relaxation (8 atoms, 336 k-points, 5 steps): 8 s on 16 vCPUs (AMD EPYC).", "r²SCAN single point with band energies (8 atoms, 384 k-points, bands at 296 k-points): 17 s on 16 vCPUs (AMD EPYC).", "r²SCAN single point with density of states (8 atoms, 144 k-points, 1,152-point k-mesh for the density of states): 30 s on 4 vCPUs (Intel Xeon).", "r²SCAN+SOC single point with density of states (8 atoms, 144 k-points, 1,152-point k-mesh for the density of states): 17 s on 16 vCPUs (AMD EPYC).", "Together these used 69 vCPU-minutes."]}}